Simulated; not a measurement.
{"formula": "Ce(NH3)6(BH4)3", "space_group": "P2_12_12", "property": "magnetic ground state among collinear orders", "method": {"name": "r²SCAN+rVV10", "program": "dft", "known_error": "On compounds of Ce, Yb and the actinides in our tests, it told rightly whether a magnet has a net moment or is an antiferromagnet in 29 of 41, and gave moments to 30 of 43 that have no magnetic order. Its competing phases and elements may have used any of our builds. Put on one zero, their energies agreed within 0.13 meV per atom in nine of ten, but about one magnetic run in fifty ended in another state."}, "notes": ["The moments are spins alone, and a site's is that within a sphere whose radius is about 0.4 of its atom's shortest bond.", "r²SCAN leaves the 4f electron of trivalent Ce at the Fermi level, which can make an insulator a metal. A partly filled 4f shell has several states in r²SCAN, and a calculation can end in one that is up to 0.1 eV per atom above the lowest.", "The moment on Ce is the spin alone, without the orbital moment, which opposes the spin and is usually larger."], "caution": "Some of these results are doubtful; see the notes after them.", "structure": {"cell": {"a": 8.927, "b": 10.196, "c": 6.916}, "sites": [["N", "4c", 0.1438, 0.1406, 0.3698], ["N", "4c", 0.1689, 0.8302, 0.3071], ["N", "4c", 0.2088, 0.5335, 0.9796], ["H", "4c", 0.0089, 0.709, 0.7202], ["H", "4c", 0.0557, 0.1061, 0.7784], ["H", "4c", -0.012, 0.5967, 0.2929], ["H", "4c", 0.0559, 0.2385, 0.9881], ["H", "4c", 0.0969, 0.1429, 0.5042], ["H", "4c", 0.116, 0.7424, 0.3268], ["H", "4c", 0.1111, 0.5081, 0.4996], ["H", "4c", 0.1397, 0.4867, 0.885], ["H", "4c", 0.1374, 0.8277, 0.8823], ["H", "4c", 0.1792, 0.6297, 0.9705], ["H", "4c", 0.1743, 0.5035, 0.1129], ["H", "4c", 0.1924, 0.865, 0.4417], ["H", "4c", 0.1439, 0.2357, 0.3245], ["H", "4c", 0.2295, 0.3079, 0.7512], ["H", "4c", 0.2469, 0.6152, 0.6088], ["Ce", "2a", 0, 0, 0.1064], ["B", "2b", 0, 0.5, 0.3976], ["B", "4c", 0.0091, 0.7959, 0.8393]], "relaxed_in": "r²SCAN+rVV10", "starting_structure": "a calculated one from the Open Quantum Materials Database"}, "values": {"magnetic_order": "ferromagnetic", "kind_of_order_is_decided_in_this_method": false, "net_moment_μB_per_formula_unit": 1.0, "magnetisation_T": 0.037, "site_moments_μB": {"Ce": 0.96}, "list_of_orders": [{"order": "spins opposed in all of the Ce–Ce pairs at 6.92 Å and none at 6.93 Å", "energy_meV_per_magnetic_atom": -0.5}, {"order": "spins opposed in all of the Ce–Ce pairs at 6.92 Å and half at 6.93 Å", "energy_meV_per_magnetic_atom": -0.5}, {"order": "spins opposed in all of the Ce–Ce pairs at 6.92 Å and all at 6.93 Å", "energy_meV_per_magnetic_atom": -0.5}, {"order": "spins opposed in none of the Ce–Ce pairs at 6.92 Å and half at 6.93 Å", "energy_meV_per_magnetic_atom": -0.5}, {"order": "parallel spins", "energy_meV_per_magnetic_atom": 0}]}, "ground_state": {"method": "r²SCAN+rVV10", "program": "dft", "energy_above_hull_meV_per_atom": 0}, "notes_on_the_results": {"notes": ["By their coarse meshes of k-points, the list's energies can be several meV off.", "The lowest orders that were compared lie within 1 meV per magnetic atom of each other, so in this method the crystal would order only below about 10 K, if at all, unless other pairs of spins couple more strongly.", "The magnetic order is undecided, since the lowest states are too close to rank with confidence. One of them has opposed spins and no net moment, and the values are for another.", "This is the lowest state found from seven collinear starts. The list's distances and energies, per Ce, are from rougher runs with fewer k-points, on the structure relaxed from parallel spins. With the full k-points, and relaxed only where that promised a gain, the best other state lies within 0.1 meV per Ce of it. The list leaves out further states, from 0.0 up.", "Beside the open 4f shell of trivalent Ce, the gap in r²SCAN+rVV10 usually opens at the 4f levels, and one of this size was typically a third of HSE06's in our tests."]}}